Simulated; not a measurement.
{"formula": "La3Cu2Zn7", "space_group": "R-3m", "property": "relaxed structure and formation energy", "method": {"name": "r²SCAN", "program": "dft", "known_error": "On alloys and other crystals with few anions or none in our tests, it missed measured formation enthalpies by 0.05 eV per atom and volumes by 1.5% on average. Its competing phases and elements may have used any of our builds. Put on one zero, their energies agreed within 0.13 meV per atom in nine of ten, but about one magnetic run in fifty ended in another state."}, "notes": ["A learned potential took the relaxation's first steps, and DFT finished it. No distortion of lower symmetry was looked for, except any that an order of spins or orbitals brings, so the crystal may be unstable against one.", "The hull is built from a list of measured and predicted phases of these elements, in the same method. Most of those were relaxed by a learned potential and then loosely by DFT, which in a few left the potential's cell as it was.", "In our tests the cohesive energies of 22 transition metals missed by 0.4 eV per atom on average, and a compound carries its elements' errors in proportion.", "The states at the Fermi level are averaged over about 0.1 eV.", "A label such as La1 counts that element's sites, in the structure's order.", "The formation energy is relative to double hcp La, fcc Cu and hcp Zn.", "Our list of phases has no other structure of this formula, so none was compared."], "structure": {"cell": {"a": 5.471, "c": 26.184}, "sites": [["La", "3a", 0, 0, 0], ["La", "6c", 0, 0, 0.1471], ["Cu", "6c", 0, 0, 0.334], ["Zn", "3b", 0, 0, 0.5], ["Zn", "18h", 0.1673, 0.8327, 0.2562]], "relaxed_in": "r²SCAN", "before_relaxation": {"source": "a calculated one from the Alexandria database", "space_group": "R-3m", "cell": {"a": 5.519, "c": 26.45}, "sites": [["La", "3a", 0, 0, 0], ["La", "6c", 0, 0, 0.1465], ["Cu", "6c", 0, 0, 0.3341], ["Zn", "3b", 0, 0, 0.5], ["Zn", "18h", 0.1666, 0.8334, 0.2555]]}}, "values": {"formation_energy_eV_per_atom": -0.299, "energy_above_hull_meV_per_atom": 57, "cohesive_energy_eV_per_atom": 2.79, "band_gap_eV": 0.0, "states_at_fermi_level_per_eV_per_atom": 0.58, "unenhanced_sommerfeld_coefficient_mJ_per_K2_per_mol_of_atoms": 1.36, "density_g_per_cm3": 7.35, "volume_Å3_per_atom": 18.85, "magnetic_order": "none", "dimensions_of_bonding": 3, "is_polar": false, "nearest_neighbours_Å": {"Cu–Zn": 2.55, "Zn–Zn": 2.73, "La–Cu": 3.16, "La–Zn": 3.2}, "neighbours": {"La1": "6 Cu at 3.16 Å, 12 Zn at 3.40 Å and 2 La at 3.85 Å", "La2": "12 Zn (3 at 3.20, 3 at 3.27 and 6 at 3.29 Å) and 4 La (3 at 3.32 and 1 at 3.85 Å)", "Cu": "6 Zn (3 at 2.55 and 3 at 2.58 Å), 3 La at 3.16 Å and 3 Cu at 3.16 Å", "Zn1": "6 Zn at 2.82 Å and 6 La at 3.20 Å [icosahedron]", "Zn2": "2 Cu at 2.55 and 2.58 Å, 5 Zn (2 at 2.73, 2 at 2.75 and 1 at 2.82 Å) and 5 La (1 at 3.27, 2 at 3.29 and 2 at 3.40 Å) [icosahedron]"}, "lowest_mixture_of_other_formulas": [{"formula": "LaZn2", "space_group": "Imma", "share_of_atoms": 0.5, "formation_energy_eV_per_atom": -0.4, "structure_is_from": "the Materials Project"}, {"formula": "LaCu2Zn3", "space_group": "P6/mmm", "share_of_atoms": 0.5, "formation_energy_eV_per_atom": -0.313, "structure_is_by_analogy": true}], "energy_above_that_mixture_meV_per_atom": 57}, "notes_on_the_results": {"notes": ["No lower state came from starting with parallel or opposed spins."]}, "run_times": {"relaxation_and_ground_state": ["The learned potential PET-MAD, first guess at the structure, which DFT may not use (12 atoms): 11 s on 4 vCPUs (AMD EPYC).", "r²SCAN single point, 9 runs (12 atoms): from 12 s (196 k-points, light settings) to 36 s (196 k-points, spin-polarised, light settings) on 4 vCPUs (AMD EPYC), summing to 3.2 min.", "r²SCAN single point, 3 runs (24 atoms, spin-polarised, light settings): from 13 s (98 k-points) to 28 s (100 k-points) on 16 vCPUs (AMD EPYC), summing to 56 s.", "r²SCAN relaxation (12 atoms, 196 k-points, 6 steps): 13 s on 16 vCPUs (AMD EPYC).", "r²SCAN single point with band energies (12 atoms, 196 k-points, bands at 98 k-points): 9 s on 16 vCPUs (AMD EPYC).", "Together these used 34 vCPU-minutes."]}}